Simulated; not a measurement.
{"formula": "CuCo4InSe8", "space_group": "F-43m", "property": "electric field gradients and quadrupole couplings", "method": {"name": "r²SCAN", "program": "dft", "known_error": "In our tests on 74 crystals, 83 quadrupole couplings of various elements lay typically 10% from the measured ones, and within 25% four times in five, though small ones can be far off."}, "notes": ["The gradients are for atoms at rest. Vzz is the tensor's principal value of largest size. A coupling is the size of eQVzz/h, for the isotope's tabulated quadrupole moment Q (Stone, IAEA, INDC(NDS)-0833, 2021). A site's number counts its element's sites in the structure's order.", "Spin–orbit coupling is left out, which can move the gradients at and beside In. In our tests it moved some heavy elements' by next to nothing, and Bi's in Bi₂Se₃ by over half.", "The remaining notes are on the crystal's structure and ground state.", "r²SCAN puts Cu's and Ag's filled d levels too high, so such a compound's gap is typically 0.6 to 1.1 eV too narrow, and can close."], "values": {"sites": {"Cu": {"Vzz_1e21_V_per_m2": 0.0}, "Co": {"Vzz_1e21_V_per_m2": -2.22, "asymmetry": 0.0, "Vzz_axis": "along ⟨111⟩", "isotope": "59Co", "quadrupole_coupling_size_MHz": 22.5, "highest_NQR_line_MHz": 4.83}, "In": {"Vzz_1e21_V_per_m2": 0.0}, "Se1": {"Vzz_1e21_V_per_m2": 10.7, "asymmetry": 0.0}, "Se2": {"Vzz_1e21_V_per_m2": 1.29, "asymmetry": 0.0}}}, "structure": {"cell": {"a": 10.216}, "sites": [["Cu", "4a", 0, 0, 0], ["Co", "16e", 0.6277, 0.6277, 0.6277], ["In", "4c", 0.25, 0.25, 0.25], ["Se", "16e", 0.3935, 0.3935, 0.3935], ["Se", "16e", 0.8612, 0.8612, 0.8612]], "relaxed_in": "r²SCAN", "starting_structure": "a calculated one, made by putting other elements into a structure from the Materials Project or the Crystallography Open Database and relaxing it with the learned potential PET-OMat"}, "ground_state": {"method": "r²SCAN", "program": "dft", "energy_above_hull_meV_per_atom": 29, "magnetic_order": "none"}, "notes_on_the_results": {"notes": ["Among the atoms of Co, Vzz lies along 4 different directions.", "By Löwdin's projections, Co's d orbitals hold 7.80 electrons, and dxy + dx²−y² − (dxz + dyz)/2 − dz² is −0.01, with z along the axis of Vzz. These counts move charge from anions to cations, so they compare only between sites with like neighbours, and to about 0.03 electron. A positive imbalance makes Vzz more positive, but uneven p orbitals, which aren't counted, often outweigh it."]}, "run_times": {"this_property": ["r²SCAN single point with electric field gradients (14 atoms, 5×5×5 k-mesh): 15 s on 4 vCPUs (AMD EPYC).", "r²SCAN single point (14 atoms, 5×5×5 k-mesh): 21 s on 4 vCPUs (AMD EPYC).", "Together these used 2.4 vCPU-minutes."]}}